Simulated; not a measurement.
{"formula": "KCu2F8", "space_group": "I422", "property": "orbital make-up of the electronic states", "method": {"name": "r²SCAN, with Löwdin's projections of the states", "program": "our DFT code", "known_error": "In our tests on 61 crystals, our DFT code and VASP agreed within 0.05 eV on a centre and 1 point on a share nine times in ten, but another choice of orbitals often changes a share by 10 to 60% of itself, and typically moves a centre by 0.1 eV, or by 0.3 for an early metal's d and 0.7 for a metal's p."}, "notes": ["Our DFT code projects the states on free atoms' orbitals, made orthogonal by Löwdin's method, and our own script averages over energy, so counts and shares are approximate.", "A shell's centre is the mean energy of the middle 80% of its filled states, over all its element's atoms, and its marks are the means around their 10% and 90% points. Its count includes its share of the bonds, so a formally empty shell has one too.", "What a shell has below the lowest energy that is counted, as in the 2s bands of N, O and F, is left out, so its count can be short.", "Energies are from the Fermi level, and states are counted down to −12 eV, or −17 for K 3p. A shell may have gaps between its marks, so its centre is a mean and needn't be a level. Weight in a distant band can pull a mark far out, and the centre too.", "Densities of states are of both spins, and are converged to about 5%, except beside narrow peaks and in dips. Those at the Fermi level are averaged over about 0.1 eV, so beside a steep edge they take in its tail.", "The empty d shell of K isn't projected on, though those of Ca, Sr and Ba are. So the other atoms' figures take in part of that weight, and can read up to about a fifth higher than they would beside one of those three.", "The rest of the states lies in shells that aren't named, such as most elements' outer s, or in no orbital, as between the atoms. Most metals' empty p shells aren't projected on, so their neighbours' counts and shares take in part of that weight.", "The remaining notes are on the crystal's structure and ground state.", "Without a U, r²SCAN can turn an insulating oxide or halide with moments into a metal.", "r²SCAN can give a metal moments that are too large, or that the real one lacks, and can choose the wrong order."], "caution": "The crystal's structure or ground state is in some doubt; see the notes after the results.", "structure": {"cell": {"a": 5.34, "c": 12.289}, "sites": [["K", "2a", 0, 0, 0], ["Cu", "4d", 0, 0.5, 0.25], ["F", "16k", 0.1659, 0.3366, 0.6514]], "relaxed_in": "r²SCAN", "starting_structure": "a calculated one from the Alexandria database"}, "values": {"filled_shells": {"K 3p": {"electrons_per_atom": 6.0, "centre_eV": -9.07, "lower_mark_eV": -9.1, "upper_mark_eV": -9.0}, "Cu 3d": {"electrons_per_atom": 8.7, "centre_eV": -2.66, "lower_mark_eV": -4.8, "upper_mark_eV": -0.3}, "F 2p": {"electrons_per_atom": 5.5, "centre_eV": -1.83, "lower_mark_eV": -4.3, "upper_mark_eV": -0.4}}, "states_at_the_fermi_level_per_eV_per_atom": null, "mean_states_per_eV_per_atom_in_ranges_from_the_fermi_level": {"−1.5 to 0 eV": 1.69, "−0.3 to 0 eV": 1.19, "0 to 0.3 eV": 0.3, "0 to 1.5 eV": 0.061}, "shares_at_the_fermi_level_percent": {"F 2p": 68, "Cu 3d": 31, "the rest": 1}, "states_at_the_fermi_level_per_eV_per_atom_of_its_element": null}, "ground_state": {"method": "r²SCAN", "program": "our DFT code", "energy_above_hull_meV_per_atom": 142, "magnetic_order": "ferromagnetic", "kind_of_order_is_decided_in_this_method": false}, "notes_on_the_results": {"notes": ["No value is given for the states at the Fermi level, since the states vary too steeply with energy there for an average to describe them.", "Within 1.5 eV of the Fermi level the density of states, per eV and atom and averaged over about 0.1 eV, is highest (3.56) at −0.45 eV. It stays above half of that from −0.68 to −0.28 eV. Within 1.5 eV of the Fermi level it is lowest (0.000) at +1.10 eV.", "The remaining notes are on the crystal's structure and ground state.", "The magnetic order is undecided, since the lowest states are too close to rank with confidence.", "The ground state's Fermi level lies about 0.2 eV below a gap of about 1.7 eV, with 1 hole between them for every 11 atoms."]}, "run_times": {"this_property": ["Our DFT code, r²SCAN single point with density of states (11 atoms, 7×7×7 k-mesh, 14×14×14 k-mesh for the density of states, spin-polarised): 78 s on 16 vCPUs (Intel Xeon)."]}}